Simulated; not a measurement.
{"formula": "C28H26N4O4", "space_group": "P-1", "property": "band gap", "method": {"name": "HSE06, without phonons or spin–orbit coupling, but for the values that name the coupling", "program": "dft", "known_error": ""}, "notes": ["Coordinates of k are in the reciprocal axes of the conventional cell."], "structure": {"cell": {"a": 5.319, "b": 9.305, "c": 12.34, "alpha": 81.74, "beta": 89.05, "gamma": 77.54}, "sites": [["C", "2i", 0.0256, 0.1143, 0.2741], ["C", "2i", 0.0617, 0.6625, 0.8395], ["C", "2i", 0.0825, 0.664, 0.2258], ["C", "2i", 0.0942, 0.5971, 0.3345], ["C", "2i", 0.2088, 0.8522, 0.6728], ["C", "2i", 0.2313, 0.8319, 0.0717], ["C", "2i", 0.2506, 0.7554, 0.1877], ["C", "2i", 0.2736, 0.6214, 0.4065], ["C", "2i", 0.2722, 0.9633, 0.5885], ["C", "2i", 0.2969, 0.6177, 0.7899], ["C", "2i", 0.372, 0.7135, 0.7056], ["C", "2i", 0.4344, 0.7764, 0.26], ["C", "2i", 0.4455, 0.7103, 0.3687], ["C", "2i", 0.4709, 0.7898, 0.0053], ["H", "2i", 0.0384, 0.4736, 0.6376], ["H", "2i", -0.0034, 0.5925, 0.9074], ["H", "2i", 0.0607, 0.3527, 0.8299], ["H", "2i", 0.0718, 0.8061, 0.0286], ["H", "2i", 0.1586, 0.0087, 0.2982], ["H", "2i", 0.131, 0.0683, 0.5683], ["H", "2i", 0.1889, 0.9528, 0.0684], ["H", "2i", 0.2816, 0.5708, 0.4916], ["H", "2i", 0.3645, 0.1563, 0.129], ["H", "2i", 0.4168, 0.5097, 0.819], ["H", "2i", 0.4141, 0.2705, 0.5755], ["H", "2i", 0.4317, 0.1539, 0.7692], ["H", "2i", 0.4449, 0.3162, 0.3343], ["O", "2i", 0.3551, 0.3179, 0.9673], ["O", "2i", 0.4697, 0.8813, 0.9127], ["N", "2i", 0.0974, 0.2061, 0.1923], ["N", "2i", 0.4888, 0.9406, 0.5389]], "relaxed_in": "r²SCAN+rVV10", "starting_structure": "a measured one from the Crystallography Open Database"}, "values": {"band_gap_eV": 3.31, "gap_type": "direct", "valence_top_at": "zone-boundary point k = (0.5, 0.5, 0.5)", "conduction_bottom_at": "zone-boundary point k = (0.5, 0.5, 0.5)", "least_direct_gap_eV": 3.31, "band_gap_with_spin_orbit_eV": 3.31}, "ground_state": {"method": "r²SCAN+rVV10", "program": "dft", "energy_above_hull_meV_per_atom": 207, "band_gap_eV": 2.54, "magnetic_order": "none"}, "notes_on_the_results": {"notes": ["The conduction bands are as low at the zone-boundary point k = (0.5, 0, −0.5), to within 0.01 eV.", "Spin–orbit coupling doesn't change the gap in r²SCAN on this structure, and so is taken not to change HSE06's.", "The remaining notes are on the crystal's structure and ground state.", "Its volume ends 6% smaller than in the measured structure from which it began. The calculation leaves out thermal and zero-point expansion."]}, "run_times": {"this_property": ["HSE06 single point with band energies (62 atoms, 20 k-points, bands at 6 k-points): 38 s on 32 vCPUs (Intel Xeon).", "r²SCAN single point, 2 runs (62 atoms): 17 s (80 k-points) and 18 s (20 k-points) on 16 vCPUs.", "r²SCAN single point with band energies, 2 runs (62 atoms, 20 k-points): 10 s (bands at 23 k-points) and 14 s (bands at 53 k-points) on 16 vCPUs (AMD EPYC).", "r²SCAN+SOC single point with band energies (62 atoms, 20 k-points, with a search for the band edges over many further k-points): 44 s on 16 vCPUs (AMD EPYC).", "Together these used 48 vCPU-minutes.", "Of these, the runs added for a study of the band edges with spin–orbit coupling (methods run: r²SCAN, r²SCAN+SOC) used 27 vCPU-minutes.", "A calculation may also rest on runs that weren't added for it."]}}